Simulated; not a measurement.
{"title": "Diffusion of Cr through Nb₄N₃, by Nb vacancies", "series": ["Cr in conducting nitrides, on a metal's site", "Guests in Nb₄N₃, on the Nb site"], "method": "Plane-wave PAW DFT in our DFT code, in a neutral periodic cell of the ideal crystal, of fixed size, at 0 K, with no zero-point energy or spin–orbit coupling. The learned potential PET-OMat-S 1.0 proposed starting structures, and gives none of the values. r²SCAN relaxed them with quicker settings: a 2×2×2 k-mesh, a smearing of 0.2 eV, coarser grids, larger cores for a host's late metals, and plane waves that fade out around 390 eV. r²SCAN's energies are single points at those structures, on a 6×6×6 mesh (interpolated from a coarser one) with that cutoff at 510 eV and a search for lower electronic and magnetic states, and are extrapolated from a smearing of 0.1 eV to none. PBEsol, RPBE and optB86b-vdW gave single points on the coarse mesh, with spin only where r²SCAN has moments and with those structures stretched to each one's own lattice, and take r²SCAN's correction for the mesh.", "search": "The potential found 22 forms and tried 95 paths between them. r²SCAN then made 20 relaxations, screened the saddles that could matter by single points, and made 24 climbing-image elastic bands, from bent starts. No saddle's vibrations were calculated. The search allows one vacancy, within 5.5 Å of the guest, and at most one host atom on a wrong site, so it leaves out clusters of vacancies. This is diffusion through the perfect lattice, while in a real film grain boundaries are often much faster.", "definitions": "The migration barrier is the highest saddle of the lowest path found on which the guest can travel without end, over the defect's lowest form. The pair has to travel as a whole, so the vacancy must also get round the guest, or leave it and come back. A binding energy is positive where the two attract. The activation energies are the highest saddle over the lone guest on its site, with and without the cost of making the vacancy, and hold at low temperature while few guests are paired. But where a vacancy costs less than the binding energy, most guests on these sites are paired in equilibrium, so the one with equilibrium vacancies counts from the pair, and equals the migration barrier. Clusters aren't allowed for. A guest that prefers another sort of site has to pay that difference too. A removed host atom goes to a reservoir at either of two limits. Each is where the host meets that pure element (body-centred cubic Nb; N₂ gas) or, if that comes first, where the other element's vacancies cost nothing. Each method has its own limits, which are named as in r²SCAN. These are outer bounds, which ignore antisites, the host's other compounds and any that the guest would form. A relaxation volume is by how much the defect would swell the crystal at a fixed shape (which the bulk modulus also assumes), and directions are on the conventional cell's three axes.", "known_errors": "Against measurements, the main method's activation energies with equilibrium vacancies, taken at a pure element's chemical potential or midway between the two and not at these records' narrower limits, were 51% off on average (2.25 eV, and at worst 101% too high, for Mo in MoSi₂) for 10 cases in TiC, ZrC, NbC, NiAl, MoSi₂, TiSi₂, CoSi₂ and TiN, and 9 were too high. That misses our mark for the values. The other functionals erred alike. The cell's size and the search's limits explain a part. The rest, which wasn't tested, is probably that real samples are off stoichiometry, and diffuse by clusters of defects or along boundaries. So diffusion in a real film may be many decades faster. The barrier wasn't checked apart from the other terms. In tests, a final mesh 1.6 times as dense moved 9 barriers by 0.01 eV on average (0.4% of their size, and 0.03 eV at most), and 21 vacancies' formation energies by 0.03 eV on average (1.4% of their size, and 0.13 eV at most). Cells of twice the size moved 14 barriers by 0.09 eV on average (3.0% of their size, and 0.39 eV at most), and 12 vacancies' formation energies by 0.07 eV on average (2.3% of their size, and 0.29 eV at most). VASP in our DFT code's place moved 7 barriers by 0.01 eV on average (0.3% of their size, and 0.02 eV at most), and 4 vacancies' formation energies by 0.01 eV on average (0.3% of their size, and 0.02 eV at most). The search can miss a lower path or form. Of 53 routes that a test searched again, twice as hard and with other potentials, 4 ended with a saddle or a resting form over 0.1 eV lower, and 2 with one that much higher, by up to 23% of the barrier. Binding energies are less sure in proportion. The denser mesh moved 7 of them by 0.03 eV on average (9% of their size, and 0.06 eV at most), and the larger cells moved 10 by 0.04 eV (10%, and 0.14 eV at most).", "host": {"name": "Nb₄N₃", "structure": "Nb₄N₃ type, which is rock salt with ordered vacancies on a quarter of the nitrogen sites", "space_group": "I4/mmm (139)", "r²SCAN lattice constants, Å": [4.396, 4.396, 8.615], "r²SCAN bulk modulus, GPa": 299, "supercell": "112 sites, at least 12.31 Å from their images", "formation energy, eV per atom": {"r²SCAN": -1.13, "PBEsol": -1.17, "RPBE": -0.84, "optB86b-vdW": -1.16}, "r²SCAN mean Bader charges, e": {"Nb": 1.36, "N": -1.82}, "r²SCAN chemical potentials, in eV from the pure elements'": {"Nb-rich (where N vacancies cost nothing)": {"Nb": -0.1, "N": -2.51}, "N-rich (where Nb vacancies cost nothing)": {"Nb": -1.73, "N": -0.34}}}, "values": {"migration barrier, eV": {"r²SCAN": 3.43, "PBEsol": 3.13, "RPBE": 3.13, "optB86b-vdW": 3.09}, "vacancy's formation energy, eV": {"against pure Nb": {"r²SCAN": 1.73, "PBEsol": 2.21, "RPBE": 1.45, "optB86b-vdW": 2.07}, "Nb-rich (where N vacancies cost nothing)": {"r²SCAN": 1.63, "PBEsol": 2.2, "RPBE": 1.37, "optB86b-vdW": 2.05}, "N-rich (where Nb vacancies cost nothing)": {"r²SCAN": 0.0, "PBEsol": 0.16, "RPBE": 0.0, "optB86b-vdW": 0.04}}, "activation energy with equilibrium vacancies, eV": {"Nb-rich (where N vacancies cost nothing)": {"r²SCAN": 4.94, "PBEsol": 5.24, "RPBE": 4.42, "optB86b-vdW": 5.05}, "N-rich (where Nb vacancies cost nothing)": {"r²SCAN": 3.43, "PBEsol": 3.21, "RPBE": 3.13, "optB86b-vdW": 3.09}}, "binding energy of the lowest pair, eV": {"r²SCAN": 0.12, "PBEsol": 0.08, "RPBE": 0.08, "optB86b-vdW": 0.09}, "activation energy at a fixed concentration of vacancies, eV": {"r²SCAN": 3.31, "PBEsol": 3.05, "RPBE": 3.04, "optB86b-vdW": 3.0}, "the path's highest hop that moves the guest": {"in which": "the guest moves 3.05 Å", "its top over the lowest pair, eV": {"r²SCAN": 1.9, "PBEsol": 1.99, "RPBE": 1.66, "optB86b-vdW": 1.9}}, "directions": "That barrier is for travel within the (0 0 1) plane or any equivalent. A vacancy that goes further than 5.5 Å from the guest wasn't tried, and might open more directions at that barrier.", "migration barrier in all three dimensions (an upper bound), eV": {"r²SCAN": 4.23, "PBEsol": 4.02, "RPBE": 3.74, "optB86b-vdW": 3.95}, "agreement": "r²SCAN, PBEsol, RPBE and optB86b-vdW put the migration barrier from 3.09 to 3.43 eV, a spread of 10% of r²SCAN's value."}, "rates": {"about": "Each is log₁₀ of a rate in s⁻¹, as ν exp(−E/kT) with that functional's energy. ν is 7.4 THz, the frequency in a sine-shaped well of the limiting hop's r²SCAN height, length and mass. That leaves out the entropy and the number of equivalent hops, which can add two or more decades, and an error of 0.1 eV is 0.75 decades at 400 °C.", "one pair's passages over the highest saddle": {"100 °C": {"r²SCAN": -33.5, "PBEsol": -29.3, "RPBE": -29.4, "optB86b-vdW": -28.8}, "400 °C": {"r²SCAN": -12.8, "PBEsol": -10.5, "RPBE": -10.5, "optB86b-vdW": -10.3}, "800 °C": {"r²SCAN": -3.2, "PBEsol": -1.8, "RPBE": -1.8, "optB86b-vdW": -1.6}}}, "the lowest form, in r²SCAN": {"form": "The guest is on a site of Nb, 0.11 Å from its centre. Empty site: Nb (4.4 Å from the guest).", "guest's nearest atoms' distances, Å": {"N": [2.09, 2.1, 2.11, 2.12, 2.12]}, "guest's Bader charge, e": 1.26, "guest's Bader volume, Å³": 9.5, "guest's moment, μB": 2.54, "relaxation volume, Å³": -6.5, "atoms around the guest (x y z from it, Å)": "N 0.00 -2.09 -0.04; N 0.00 2.10 -0.03; N 0.00 -0.02 2.11; N -2.12 -0.02 -0.04; N 2.12 -0.02 -0.04; Nb -2.18 -0.01 2.11; Nb 2.19 -0.01 2.11; Nb 0.00 2.18 2.12; Nb 0.00 -2.18 -2.16; Nb 0.00 -2.25 2.09; Nb -2.20 -0.02 -2.17; Nb 2.20 -0.02 -2.17; Nb 0.00 2.20 -2.17; Nb -2.14 -2.26 0.03; Nb -2.21 2.19 0.04; Nb 2.14 -2.26 0.03; Nb 2.21 2.19 0.04"}, "the highest saddle, in r²SCAN": {"on a hop in which": "an atom of Nb moves 1.59 Å", "that atom's nearest atoms' distances, Å": {"N": [2.05, 2.19, 2.36, 2.41], "Cr": [2.54]}, "guest's nearest atoms' distances, Å": {"N": [2.06, 2.07, 2.08, 2.13, 2.15], "Nb": [2.54]}, "guest's Bader charge, e": 1.16, "guest's Bader volume, Å³": 9.1, "guest's moment, μB": 2.15, "relaxation volume, Å³": -6.8, "atoms around the guest (x y z from it, Å)": "N -2.06 -0.08 -0.11; N 0.08 2.07 -0.11; N 0.09 -0.08 2.07; N 0.17 -2.09 -0.35; N 2.12 -0.12 -0.29; Nb 1.13 -0.85 -2.11; Nb -2.10 -0.08 2.05; Nb 0.09 2.11 2.05; Nb 0.12 -2.25 1.99; Nb -2.12 2.14 -0.05; Nb 2.27 -0.10 1.99; Nb -2.00 -2.29 -0.13; Nb -2.07 -0.13 -2.24; Nb 2.30 2.06 -0.11; Nb 0.13 2.12 -2.24; Nb 2.30 -2.32 -0.02"}, "path": {"about": "Energies here are r²SCAN's with the quicker settings, over form A, which is the lowest with the final ones. These hops can be repeated without end, and each round advances the guest by 3.11 Å along [1 -1 0] on average.", "forms": {"A": {"energy, eV": 0.0, "form": "The guest is on a site of Nb, 0.11 Å from its centre. Empty site: Nb (4.4 Å from the guest)."}, "B": {"energy, eV": 0.69, "form": "The guest is on a site of Nb, 0.1 Å from its centre. Empty site: Nb (3.1 Å from the guest)."}, "C": {"energy, eV": 3.36, "form": "The guest is on a site of Nb, 0.22 Å from its centre. Empty or shared sites: Nb (3.2 Å from the guest), Nb (3.2 Å from the guest). An atom of Nb (2.5 Å from the guest) lies off the sites, 2.07 Å from an atom of N."}, "D": {"energy, eV": 0.06, "form": "The guest is on a site of Nb, 0.05 Å from its centre. Empty site: Nb (3.0 Å from the guest)."}, "E": {"energy, eV": 0.71, "form": "The guest is on a site of Nb, 0.05 Å from its centre. Empty site: Nb (3.1 Å from the guest)."}, "F": {"energy, eV": 0.2, "form": "The guest is on a site of Nb, 0.03 Å from its centre. Empty site: Nb (5.3 Å from the guest)."}, "G": {"energy, eV": 0.68, "form": "The guest is on a site of Nb, 0.04 Å from its centre. Empty site: Nb (4.4 Å from the guest)."}}, "hops": [{"from": "A", "to": "B", "in which": "an atom of Nb moves 2.99 Å", "top, eV": 3.03}, {"from": "B", "to": "C", "in which": "an atom of Nb moves 1.59 Å", "top, eV": 3.37}, {"from": "C", "to": "B", "in which": "an atom of Nb moves 1.59 Å", "top, eV": 3.37}, {"from": "B", "to": "D", "in which": "the guest moves 3.05 Å", "top, eV": 1.92}, {"from": "D", "to": "E", "in which": "an atom of Nb moves 2.98 Å", "top, eV": 3.02}, {"from": "E", "to": "F", "in which": "an atom of Nb moves 3.0 Å", "top, eV": 3.39}, {"from": "F", "to": "G", "in which": "an atom of Nb moves 2.99 Å", "top, eV": 3.34}, {"from": "G", "to": "F", "in which": "an atom of Nb moves 2.99 Å", "top, eV": 3.34}, {"from": "F", "to": "E", "in which": "an atom of Nb moves 3.0 Å", "top, eV": 3.39}, {"from": "E", "to": "D", "in which": "an atom of Nb moves 2.98 Å", "top, eV": 3.02}, {"from": "D", "to": "B", "in which": "the guest moves 3.05 Å", "top, eV": 1.92}, {"from": "B", "to": "A", "in which": "an atom of Nb moves 2.99 Å", "top, eV": 3.03}]}, "run_times": ["r²SCAN relaxation of the perfect supercell, in our DFT code (112 atoms): 61 s on 16 vCPUs (AMD EPYC).", "r²SCAN single points at the full cutoff, on the fine mesh with a search for lower electronic states, and on the coarse mesh, in our DFT code, 2 runs (111 to 112 atoms): 877 to 1,091 s each on 16 vCPUs (AMD EPYC).", "single points in PBEsol, RPBE, optB86b-vdW, in our DFT code, 2 runs (111 to 112 atoms): 123 to 143 s each on 8 vCPUs (AMD EPYC).", "relaxations of a reference crystal or molecule in each functional, in our DFT code, 8 runs (1 to 7 atoms): 7 to 106 s each on 8 vCPUs (AMD EPYC).", "a search for forms and paths with the learned potential PET-OMat-S 1.0, which only proposes structures (111 atoms): 643 s on 8 vCPUs (AMD EPYC).", "a stretch of the search for the lowest path, which is many r²SCAN relaxations and elastic bands, in our DFT code (111 atoms): 1,049 s on one H100.", "r²SCAN single points at the full cutoff, on the fine mesh with a search for lower electronic states, and on the coarse mesh, in our DFT code, 9 runs (111 to 112 atoms): 28 to 39 s each on one H100.", "single points in PBEsol, RPBE, optB86b-vdW, in our DFT code, 2 runs (111 to 112 atoms): 28 to 166 s each on one H100.", "a search for single sites' forms with the learned potential PET-OMat-S 1.0, which only proposes structures, 2 runs (111 to 112 atoms): 92 to 933 s each on 4 vCPUs (AMD EPYC, Intel Xeon).", "r²SCAN relaxations of one site, in our DFT code, 2 runs (111 to 112 atoms): 536 to 590 s each on 8 vCPUs (AMD EPYC, AMD EPYC 9755)."]}